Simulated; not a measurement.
{"material": "amorphous Tm₀.₆Ga₀.₄O₁.₅ on InGaAs₂", "family": "amorphous insulators on silicon, germanium and other cubic channels", "design": {"channel": "InGaAs2", "host": "Tm", "guest": "Ga", "share": 0.4, "nitrogen": 0}, "what": "one cell of amorphous Tm₀.₆Ga₀.₄O₁.₅", "formula": "Ga17Tm25O63", "method": "Quenched from the melt with the learned potential PET-MAD, which also gave the vibrations, and relaxed with its cell in r²SCAN (our DFT code). The gap with vibrations is from one snapshot, so its difference from the gap at rest is noisy. A gap is at Γ. It passes over one filled level for every 20 anions, and up to as many empty ones that are spread over fewer than ten atoms. The optical permittivity is from r²SCAN in VASP.", "check_against_measurements": {"summary": "This method failed its check, against internal photoemission from one group on 12 channels and photoemission from seven groups on silicon. Between channels, a change in the insulator's conduction edge over the channel's valence edge was 0.68 eV off (root mean square), where 0.5 was allowed and predicting no change gives 0.70. A change of insulator was 0.69 eV off for electrons, against 0.64, and 0.87 for holes, against 0.92. Without silica, both were about twice as far off as predicting no change. Against internal photoemission, the conduction edges of insulators other than silica lay 0.5 eV too low on silicon, on average, and 0.5 eV too high on germanium. Barriers for holes were 0.7 eV too high on average, and Al₂O₃'s and HfO₂'s on silicon 0.9 to 2.3 eV too high. Nine of the alloy channels weren't compared, SiGe among them. The channel's gap, which the barrier for electrons subtracts, is unchecked, as are the density, the permittivity and the bonds.", "properties": {}}, "known_limit": "Where our DFT code holds a lanthanide's 4f shell in the core, it uses pslibrary's PAW files with an added f projector. That projector was set by agreement with VASP, so a repeat in VASP isn't wholly independent.", "caveats": ["The learned potential treated Tm as Lu. DFT has Tm with its 4f shell in the core, so the edges leave out any 4f levels.", "By our own rule, a cell is partly crystallised if its cations' strongest Bragg peak is over half a perfect crystal's. Glassy ones have 0.15 to 0.4 of it, and some lie between.", "The hybrid's gaps of these glasses can miss those of real films by about 2 eV either way. Silica's is 9.9 eV against a measured 8.9 (Afanas'ev and Stesmans, 2000)."], "quench_ps": 15.0, "partly_crystallised": false, "density_g_cm3": 8.019, "optical_permittivity_zz": 3.767, "gap_ev": {"r2scan": 3.576, "hse06": 4.605, "dielectric_dependent_pbe0": 5.487, "dielectric_dependent_pbe0_with_vibrations": 5.229}, "cations": {"Ga": {"anions_around": 4.706, "median_bond_angstrom": 1.92}, "Tm": {"anions_around": 6.84, "median_bond_angstrom": 2.252}}, "largest_force_left_ev_angstrom": 0.026, "structure_from_learned_potential": {"lattice_angstrom": [[10.988, 0.0, 0.0], [0.0, 10.988, 0.0], [0.0, 0.0, 10.988]], "sites_fractional": [["Ga", 0.5441, 0.3477, 0.3796], ["O", 0.9929, 0.5053, 0.0967], ["O", 0.4871, 0.4015, 0.7369], ["Ga", 0.2126, 0.0909, 0.6054], ["Tm", 0.144, 0.5754, 0.974], ["O", 0.789, 0.1183, 0.1767], ["O", 0.509, 0.1677, 0.0505], ["Tm", 0.1896, 0.0448, 0.1318], ["O", 0.9207, 0.3394, 0.2909], ["O", 0.441, 0.2645, 0.4957], ["O", 0.8465, 0.6424, 0.5909], ["O", 0.4486, 0.7594, 0.5025], ["O", 0.4258, 0.6673, 0.2755], ["O", 0.5149, 0.4892, 0.4781], ["Tm", 0.5503, 0.0973, 0.5248], ["Ga", 0.5239, 0.967, 0.9232], ["Tm", 0.5791, 0.0555, 0.1965], ["O", 0.7306, 0.4032, 0.5817], ["Ga", 0.5183, 0.7869, 0.6652], ["Tm", 0.5797, 0.2448, 0.8853], ["O", 0.3402, 0.0434, 0.5071], ["Ga", 0.0351, 0.3243, 0.4356], ["Tm", 0.7432, 0.9733, 0.75], ["Tm", 0.378, 0.7548, 0.0961], ["O", 0.2827, 0.5293, 0.5092], ["O", 0.2047, 0.6353, 0.1641], ["O", 0.9923, 0.0033, 0.0493], ["Tm", 0.2859, 0.5247, 0.3119], ["O", 0.5329, 0.6472, 0.0445], ["O", 0.208, 0.9759, 0.7501], ["O", 0.1069, 0.6618, 0.6437], ["O", 0.9706, 0.7793, 0.1361], ["Ga", 0.5926, 0.4766, 0.6287], ["Ga", 0.767, 0.2778, 0.2441], ["O", 0.5935, 0.6323, 0.6969], ["Tm", 0.6959, 0.851, 0.4164], ["O", 0.7219, 0.8782, 0.2193], ["O", 0.6295, 0.2001, 0.3452], ["O", 0.5461, 0.9654, 0.3735], ["Tm", 0.3607, 0.902, 0.3771], ["Ga", 0.5222, 0.6414, 0.4082], ["O", 0.703, 0.5434, 0.8988], ["Ga", 0.2623, 0.8149, 0.8358], ["Tm", 0.495, 0.565, 0.8718], ["Tm", 0.863, 0.427, 0.9359], ["Tm", 0.2956, 0.2166, 0.3592], ["O", 0.1392, 0.4038, 0.3215], ["Ga", 0.9881, 0.0433, 0.4485], ["O", 0.527, 0.8983, 0.0816], ["O", 0.4059, 0.3696, 0.2661], ["Tm", 0.6257, 0.484, 0.1157], ["Tm", 0.9821, 0.7625, 0.5372], ["Ga", 0.0557, 0.3499, 0.1673], ["Tm", 0.7993, 0.6741, 0.7766], ["O", 0.3096, 0.6708, 0.9279], ["O", 0.3434, 0.9225, 0.9397], ["O", 0.9769, 0.3564, 0.7751], ["O", 0.6998, 0.1305, 0.6428], ["O", 0.8792, 0.9149, 0.4209], ["O", 0.9619, 0.6507, 0.3495], ["O", 0.9651, 0.581, 0.8433], ["O", 0.9319, 0.1915, 0.4877], ["O", 0.255, 0.2041, 0.7307], ["O", 0.3677, 0.0817, 0.2442], ["O", 0.9917, 0.2792, 0.0179], ["O", 0.6843, 0.6647, 0.4006], ["O", 0.0761, 0.9864, 0.5764], ["O", 0.7456, 0.3355, 0.079], ["Tm", 0.118, 0.7716, 0.2698], ["O", 0.3482, 0.755, 0.7032], ["O", 0.0704, 0.0011, 0.3029], ["Tm", 0.8436, 0.2638, 0.6596], ["Tm", 0.3581, 0.2863, 0.0852], ["O", 0.2116, 0.4049, 0.0165], ["O", 0.1993, 0.7781, 0.4421], ["Tm", 0.6807, 0.7747, 0.0577], ["O", 0.766, 0.2767, 0.847], ["O", 0.8186, 0.816, 0.9225], ["O", 0.9797, 0.4374, 0.5463], ["O", 0.9282, 0.0739, 0.8007], ["O", 0.6835, 0.0502, 0.9242], ["O", 0.8994, 0.8524, 0.6934], ["O", 0.1772, 0.2239, 0.1957], ["Ga", 0.0437, 0.5063, 0.6972], ["Tm", 0.3182, 0.3724, 0.6289], ["O", 0.6263, 0.9033, 0.5984], ["O", 0.1745, 0.2396, 0.5108], ["Tm", 0.8187, 0.5194, 0.4436], ["O", 0.2623, 0.8741, 0.2017], ["Ga", 0.3118, 0.076, 0.8436], ["O", 0.7607, 0.6192, 0.143], ["Ga", 0.9698, 0.8491, 0.9805], ["Ga", 0.9155, 0.6206, 0.1893], ["Tm", 0.1343, 0.2926, 0.872], ["Ga", 0.0311, 0.9511, 0.7466], ["O", 0.4739, 0.0881, 0.8047], ["O", 0.1968, 0.4553, 0.7663], ["O", 0.2465, 0.1558, 0.9743], ["O", 0.6779, 0.4245, 0.3015], ["Ga", 0.2611, 0.6835, 0.5722], ["O", 0.5835, 0.835, 0.8267], ["O", 0.0922, 0.8208, 0.8737], ["Tm", 0.8915, 0.9634, 0.2183], ["Tm", 0.8515, 0.146, 0.9799], ["O", 0.489, 0.4027, 0.9863]]}, "structure_after_r2scan": {"lattice_angstrom": [[10.89, 0.043, -0.016], [0.043, 11.15, 0.101], [-0.016, 0.101, 10.945]], "sites_fractional": [["Ga", 0.5458, 0.3487, 0.3868], ["O", 0.9924, 0.5058, 0.0981], ["O", 0.4876, 0.4023, 0.7398], ["Ga", 0.2128, 0.0938, 0.608], ["Tm", 0.143, 0.5715, 0.9676], ["O", 0.7917, 0.1232, 0.1783], ["O", 0.5103, 0.175, 0.0511], ["Tm", 0.1932, 0.0438, 0.1351], ["O", 0.9203, 0.3425, 0.2934], ["O", 0.4417, 0.2671, 0.5022], ["O", 0.8521, 0.6357, 0.5938], ["O", 0.469, 0.7651, 0.4794], ["O", 0.4546, 0.6249, 0.2539], ["O", 0.5126, 0.4888, 0.4826], ["Tm", 0.554, 0.1012, 0.5234], ["Ga", 0.5231, 0.9647, 0.9232], ["Tm", 0.5822, 0.0571, 0.1921], ["O", 0.7323, 0.4013, 0.5865], ["Ga", 0.5188, 0.7885, 0.6564], ["Tm", 0.5739, 0.2588, 0.8875], ["O", 0.3411, 0.0496, 0.5078], ["Ga", 0.0352, 0.3213, 0.4364], ["Tm", 0.7402, 0.9702, 0.7527], ["Tm", 0.3784, 0.7511, 0.0909], ["O", 0.2802, 0.5287, 0.512], ["O", 0.2124, 0.6366, 0.1631], ["O", 0.9956, 0.9997, 0.0479], ["Tm", 0.2888, 0.5221, 0.3137], ["O", 0.5383, 0.6569, 0.0298], ["O", 0.2117, 0.9807, 0.7494], ["O", 0.1026, 0.6597, 0.648], ["O", 0.9694, 0.7777, 0.1332], ["Ga", 0.5952, 0.4781, 0.6317], ["Ga", 0.7648, 0.2825, 0.2443], ["O", 0.5901, 0.6354, 0.6889], ["Tm", 0.6881, 0.8493, 0.4157], ["O", 0.7207, 0.8818, 0.2185], ["O", 0.6296, 0.2038, 0.3457], ["O", 0.5467, 0.9756, 0.3717], ["Tm", 0.3608, 0.912, 0.3789], ["Ga", 0.5329, 0.633, 0.4017], ["O", 0.6995, 0.5372, 0.8815], ["Ga", 0.2632, 0.8185, 0.8281], ["Tm", 0.4957, 0.5684, 0.8672], ["Tm", 0.8538, 0.4274, 0.9436], ["Tm", 0.2956, 0.2178, 0.3617], ["O", 0.1454, 0.3981, 0.3232], ["Ga", 0.9858, 0.0415, 0.4478], ["O", 0.5218, 0.8991, 0.0848], ["O", 0.4076, 0.3656, 0.269], ["Tm", 0.6063, 0.4971, 0.1327], ["Tm", 0.9782, 0.7604, 0.5343], ["Ga", 0.0569, 0.3496, 0.1672], ["Tm", 0.7998, 0.6726, 0.7755], ["O", 0.3066, 0.6742, 0.9206], ["O", 0.3417, 0.9197, 0.9377], ["O", 0.9706, 0.3585, 0.7801], ["O", 0.699, 0.1305, 0.6485], ["O", 0.875, 0.9164, 0.4206], ["O", 0.9629, 0.6496, 0.3477], ["O", 0.9648, 0.5788, 0.8474], ["O", 0.9321, 0.1887, 0.4894], ["O", 0.2535, 0.2065, 0.7345], ["O", 0.3648, 0.0839, 0.2441], ["O", 0.9845, 0.2778, 0.0226], ["O", 0.6953, 0.6632, 0.4004], ["O", 0.0788, 0.9865, 0.5749], ["O", 0.7307, 0.3493, 0.0875], ["Tm", 0.1202, 0.7692, 0.2666], ["O", 0.3475, 0.7612, 0.6894], ["O", 0.0727, 0.995, 0.3047], ["Tm", 0.8444, 0.2587, 0.6649], ["Tm", 0.3566, 0.2867, 0.0899], ["O", 0.2026, 0.4007, 0.0231], ["O", 0.2027, 0.7731, 0.4408], ["Tm", 0.6829, 0.7834, 0.0538], ["O", 0.7636, 0.2707, 0.855], ["O", 0.8232, 0.8129, 0.9167], ["O", 0.9841, 0.4336, 0.5472], ["O", 0.9286, 0.0742, 0.7974], ["O", 0.6887, 0.0308, 0.9386], ["O", 0.8956, 0.8544, 0.6859], ["O", 0.1735, 0.2202, 0.1985], ["Ga", 0.0389, 0.5041, 0.6997], ["Tm", 0.3172, 0.3716, 0.6323], ["O", 0.6241, 0.9091, 0.598], ["O", 0.1751, 0.2404, 0.5146], ["Tm", 0.8235, 0.5144, 0.4442], ["O", 0.2697, 0.8706, 0.2042], ["Ga", 0.312, 0.0775, 0.8467], ["O", 0.7578, 0.6198, 0.1347], ["Ga", 0.9726, 0.85, 0.9778], ["Ga", 0.913, 0.6207, 0.1872], ["Tm", 0.1296, 0.2915, 0.8765], ["Ga", 0.029, 0.9506, 0.7412], ["O", 0.4767, 0.0925, 0.8121], ["O", 0.1948, 0.4542, 0.7724], ["O", 0.2474, 0.1556, 0.9773], ["O", 0.6793, 0.4285, 0.3127], ["Ga", 0.2529, 0.6775, 0.574], ["O", 0.5809, 0.8361, 0.8227], ["O", 0.0908, 0.8243, 0.8641], ["Tm", 0.8912, 0.9639, 0.2182], ["Tm", 0.8519, 0.1404, 0.979], ["O", 0.481, 0.4123, 0.9914]]}, "run_times": ["r²SCAN and HSE06 on the channel's crystal in our DFT code (8 atoms): 279 s on 16 vCPUs (AMD EPYC).", "melt, quench and vibrations of the glass with PET-MAD, 6 runs (105 atoms): 3,991 to 8,669 s each on 4 vCPUs (AMD EPYC).", "r²SCAN relaxation of the glass in our DFT code, 6 runs (105 atoms): 223 to 891 s each on 16 vCPUs (AMD EPYC, Intel Xeon).", "levels of the glass in our DFT code, once with HSE06 and twice with dielectric-dependent PBE0, 6 runs (105 atoms): 265 to 707 s each on 16 vCPUs (AMD EPYC, Intel Xeon).", "melt and quench of the insulator on the channel with PET-MAD, 10 runs (250 atoms): 590 to 1,364 s each on 16 vCPUs (AMD EPYC, Intel Xeon).", "r²SCAN relaxation of the stack in our DFT code, 10 runs (250 atoms): 371 to 1,033 s each on 16 vCPUs (AMD EPYC, Intel Xeon)."]}